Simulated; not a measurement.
{"material": "amorphous Zr₅₁Al₂₈Si₂₁", "nominal_atomic_percent": {"Al": 28.0, "Si": 21.0, "Zr": 51.0}, "how_its_cells_were_made": "The learned potential PET-MAD-S 1.6 cooled 6 melts of about 100 atoms (starting temperature 2400 to 2800 K) at 26 to 31 K/ps, with its pressure corrected to DFT's, to 45% of their starting temperature, and then to 300 K in a few ps. VASP, in r²SCAN at one k-point, without spin, then relaxed each glass's atoms and volume at 0 K. So fast a quench leaves more disorder than a real glass has, and the composition may really crystallise or unmix.", "cell": "Number 2 of 6. One cell's values scatter about the glass's.", "atoms_in_the_cell": {"Al": 28, "Si": 21, "Zr": 51}, "structure": {"method": "A learned potential's quench, relaxed in r²SCAN by VASP.", "cubic_cell_side_angstrom": 12.424, "positions_angstrom": {"Al": [[6.78, 8.8, 6.69], [1.5, 11.49, 7.24], [10.26, 2.17, 2.9], [1.87, 4.11, 3.33], [2.27, 2.82, 5.51], [8.19, 1.64, 9.03], [12.23, 3.51, 1.85], [1.45, 11.14, 4.67], [0.22, 1.5, 6.57], [7.8, 2.31, 11.46], [0.37, 6.89, 5.31], [12.02, 11.28, 2.71], [3.97, 0.23, 11.98], [5.33, 2.37, 0.02], [6.28, 4.31, 1.65], [5.65, 11.26, 7.32], [11.2, 5.52, 0.08], [2.24, 7.64, 0.85], [5.0, 7.76, 4.54], [6.02, 5.22, 4.32], [10.31, 1.5, 5.33], [10.03, 3.43, 10.36], [2.58, 0.26, 2.75], [10.06, 2.89, 0.38], [5.84, 6.55, 10.09], [1.42, 5.87, 10.57], [6.92, 6.75, 1.84], [5.26, 1.23, 8.22]], "Si": [[2.66, 1.47, 7.7], [9.63, 0.37, 1.09], [10.24, 0.3, 8.11], [1.71, 0.59, 11.38], [7.54, 3.41, 7.32], [0.12, 8.89, 1.75], [4.82, 10.37, 11.82], [8.41, 10.29, 10.65], [12.24, 11.22, 11.31], [6.41, 0.92, 4.12], [1.3, 10.03, 9.81], [3.74, 10.56, 3.61], [0.6, 9.26, 6.19], [9.72, 7.85, 11.36], [8.85, 10.06, 5.48], [8.41, 5.01, 8.98], [10.48, 6.49, 4.22], [1.7, 5.03, 0.7], [11.72, 5.56, 7.15], [3.99, 7.56, 8.0], [7.82, 9.32, 2.23]], "Zr": [[0.04, 8.27, 11.51], [3.37, 2.33, 10.16], [9.04, 11.94, 3.53], [6.35, 0.01, 10.41], [11.13, 9.07, 4.04], [6.16, 6.02, 7.17], [4.92, 3.28, 6.43], [3.96, 0.28, 5.48], [6.07, 3.68, 9.71], [9.11, 5.48, 6.35], [10.42, 3.08, 7.71], [0.45, 3.23, 11.28], [12.22, 0.82, 0.8], [10.92, 9.94, 9.33], [8.37, 10.8, 8.08], [8.02, 7.63, 4.35], [7.04, 8.39, 12.01], [2.04, 10.62, 0.5], [4.89, 8.93, 1.76], [0.19, 6.3, 2.57], [10.45, 8.19, 6.8], [10.27, 10.22, 0.49], [9.19, 4.83, 2.51], [2.19, 8.39, 3.67], [7.99, 3.11, 4.68], [7.78, 0.68, 6.43], [11.8, 4.02, 4.89], [3.52, 9.56, 6.38], [6.32, 10.56, 4.44], [9.83, 7.49, 1.64], [7.4, 11.35, 0.58], [2.53, 2.35, 0.94], [1.11, 3.8, 8.13], [0.4, 1.32, 3.81], [5.77, 9.32, 9.32], [3.47, 11.53, 9.38], [0.3, 0.63, 9.21], [7.6, 1.91, 1.81], [4.19, 5.06, 11.94], [8.32, 7.77, 9.02], [3.61, 5.14, 8.81], [3.88, 5.94, 2.37], [11.2, 11.36, 6.07], [1.17, 7.52, 8.22], [5.1, 12.29, 2.02], [3.1, 5.74, 5.59], [8.18, 5.31, 11.85], [3.31, 8.21, 10.73], [4.5, 2.78, 3.33], [9.88, 0.32, 10.86], [10.92, 6.04, 9.59]]}}, "density": {"method": "The volume that VASP's r²SCAN gave after the learned potential's quench.", "known_error": "Against 31 measured amorphous metals it was 3% high on average, and its root-mean-square error in a change was 9%.", "g_per_cm3": 5.19}, "resistivity": {"method": "Calculated by the Kubo–Greenwood formula, in r²SCAN without spin, by our plane-wave PAW DFT code, at 500 eV on a shifted 3×3×3 mesh. The formula's delta function is broadened to a half-width of 0.1 eV at 1/e of its height. The conductivity is averaged over the axes. The structure is VASP's relaxed one, with no thermal motion, so the temperature enters only by the Fermi function. Spin–orbit coupling, localisation beyond the cell, and a real sample's impurities, voids and surfaces are left out.", "known_error": "It narrowly missed our bar on 93 measured amorphous metals with under 40% of Mn, Fe and Co. It was about 10% low on average, and the root-mean-square error of the logarithm was 26% (32% among films), against 53% for one constant. By a split made afterwards, the 71 that are based on transition metals give 21% against 28%, with 83% of clearly different pairs in the right order, where our bar is 85%. All ten that measure over 300 µΩ cm came out at 0.4 to 0.7 of that. Only one of the 93 held nitrogen, and none was a boride or phosphide of an early transition metal.", "at_300_k_microohm_cm": 211.0, "at_other_broadenings_microohm_cm": {"0.05 eV": 218.0, "0.2 eV": 206.0, "0.4 eV": 202.0}, "notes_on_the_results": {"cautions": ["The ten checked alloys that were calculated at over 200 µΩ cm came out at 0.5 to 1.4 of their measured values, and mostly too low."]}}, "density_of_states": {"method": "Our sums over the same levels, in r²SCAN without spin, by our plane-wave PAW DFT code, each broadened by exp(−x²/s²) with s = 0.15 eV, and counting both spins.", "known_error": "It wasn't checked against measurements. A measured Sommerfeld coefficient is larger than the bare one, by the electrons' coupling to vibrations and spins.", "at_the_fermi_level_per_ev_and_atom": 0.61}, "run_times": ["r²SCAN ground state and Kubo–Greenwood sums in our DFT code (100 atoms): 149 s on 16 vCPUs (AMD EPYC)."]}